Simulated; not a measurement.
{"material": "amorphous SiO₂/largely crystalline HfO₂ with an oxide layer of 75% Sc and 25% Ti", "family": "dipole layers between amorphous silica and largely crystalline hafnia", "design": {"dopant": "Ti", "codopant": "Sc", "share": 75}, "added_cations_1e14_per_cm2": {"Sc": 5.44, "Ti": 1.81}, "method": "Learned potentials made this structure. NEP89 quenched the two films, and PET-MAD relaxed them, and then, with every mass set to 25 u, melted the middle of the stack at 5000 K, held it at 3200 K for 4.5 ps, cooled it to 1400 K in 9 ps and then to 100 K, and relaxed it. r²SCAN at 500 eV (PAW, Γ point, dipole correction) then relaxed it for up to 12 steps, towards 0.12 eV/Å. Atoms tagged 0 stayed where the potentials put them, and those tagged 2 moved as one body. The undoped stacks' and crystalline oxides' values were calculated beforehand in the DFT code, with the same PAW files. A threshold shift is the vacuum step of a blank, which is the same stack with a layer of HfO₂, less this stack's.", "check_against_measurements": "This method missed its check: for six elements, differences between mean shifts were 0.32 V off, where 0.25 was allowed and predicting no change gives 0.44. That supports a large change's direction, and not its size. The other quantities are unchecked. Measured with Sc alone, in other stacks: −0.05 V for a whole film of its oxide, with fixed charge taken out (Adachi et al., ECS Transactions 11(4), 157, 2007). Measured with Ti alone, in other stacks: about +0.25 V for 1 nm of its oxide (Maeng et al., Applied Physics Letters 96, 082905, 2010).", "limits": "There is no silicon channel, gate metal or fixed charge, and the layer was put at the interface by hand. The potentials have no explicit long-range electrostatics. PET-MAD's energies favour large dipoles more than r²SCAN's do, so it probably exaggerates differences between layers. The slab's free faces can set its gap. The melt's height is fixed by an assumed volume for each oxide, which the added thickness mostly repeats.", "note": "This is one small glass. Its step scatters from glass to glass by 0.6 to 1.2 V, depending on the layer, so only the mean of many is a prediction. A state's shares are as the DFT code divides it among the atoms, and another division would give other shares.", "zero_of_the_shifts": "The blank only adds HfO₂ to HfO₂, which should shift nothing, yet its vacuum step lies 0.26 ± 0.05 V from that of the stack with no layer, for an unknown cause. So the zero of these shifts is unsure by about that much, and those from the blank were mostly more negative than the measured ones. This layer's mean shift is negative from the blank and positive from the stack with no layer, so the calculation doesn't show which way it moves a threshold.", "threshold_shift_of_all_cells_V": {"mean": -0.134, "standard_error": 0.06, "cells": 128, "mean_from_the_stack_with_no_layer": 0.131}, "r2SCAN": {"vacuum_step_hafnia_less_silica_eV": -1.533, "slab_gap_eV": 3.459, "highest_filled_state_shares": {"O": 0.94, "Si": 0.03, "Hf": 0.01, "Sc": 0.01, "Ti": 0.0}, "lowest_empty_state_shares": {"O": 0.22, "Si": 0.01, "Hf": 0.06, "Sc": 0.02, "Ti": 0.69}, "threshold_shift_V": 0.145, "largest_force_left_eV_per_angstrom": 0.09, "dopants": {"Sc": {"effective_coordination_number": 4.44, "oxygen_bond_angstrom": 2.039, "share_of_its_oxygens_on_Si": 0.62, "share_of_its_oxygens_on_Hf": 0.5}, "Ti": {"effective_coordination_number": 4.11, "oxygen_bond_angstrom": 1.841, "share_of_its_oxygens_on_Si": 0.33, "share_of_its_oxygens_on_Hf": 0.67}}, "Si_O_Si_bridges": 38, "oxygens_on_one_Si": 21, "O_O_bonds": 0}, "structure_from_the_learned_potentials": {"cell_angstrom": [10.5, 10.5, 29.0], "elements": "O O O Si O O Si Si O O O O O O Si O O Si Si O O O Si O O Si Si Si Si O O O Si Si O O O O O O O O O Si O Si O O O O O O Si Si Si O Si O Si O Si O O Si O Si Si O O O O O O O Hf O O O Hf O O O Hf O O O O Hf Hf Hf O Hf Hf Hf O Hf Hf O Hf O Hf Hf O O O Hf Hf O O O O O Hf O O O Hf O O O Hf Hf O Hf O Hf Hf O O O O O O O O O Hf O O O O O O O O O O Sc O O Sc Ti Ti O O O Sc O O O O Sc O Sc Sc", "tags": "001010111011001110000110000011110101011110001100110011000111111100001100212122211211121222112121112111212212211112122212222121111112221122221212111111111111111111111", "positions_angstrom": [[1.993, 1.491, 8.932], [4.124, 2.274, 7.535], [2.31, 3.711, 15.674], [9.264, 4.665, 6.011], [6.125, 8.33, 9.575], [5.684, 2.677, 5.504], [3.959, 8.836, 12.124], [4.197, 3.746, 12.2], [3.749, 8.892, 10.473], [8.797, 4.752, 7.565], [8.752, 9.498, 10.65], [1.263, 5.808, 9.811], [2.145, 7.383, 7.995], [10.11, 0.345, 8.687], [7.053, 4.89, 11.246], [4.388, 2.306, 11.481], [3.083, 3.738, 9.764], [0.971, 0.713, 7.924], [4.201, 2.12, 5.929], [4.209, 0.537, 5.567], [8.827, 8.846, 6.02], [3.496, 1.389, 15.356], [4.971, 9.435, 9.468], [0.707, 1.694, 6.642], [6.186, 9.282, 6.0], [2.077, 8.446, 6.762], [9.853, 7.606, 6.33], [4.667, 9.713, 6.388], [4.956, 6.463, 16.216], [2.933, 8.192, 13.186], [8.412, 4.134, 11.723], [6.939, 4.658, 9.598], [0.854, 7.152, 8.96], [9.519, 3.143, 11.03], [7.365, 2.613, 7.634], [5.651, 4.443, 11.971], [4.688, 10.034, 7.976], [4.059, 10.429, 12.504], [6.305, 0.287, 15.062], [0.681, 8.33, 10.006], [4.769, 7.078, 17.751], [10.065, 7.369, 7.956], [2.804, 2.816, 5.356], [7.881, 3.848, 8.552], [0.626, 10.123, 11.806], [7.225, 0.05, 13.711], [1.689, 9.894, 7.367], [1.978, 3.761, 7.633], [0.544, 3.707, 11.0], [7.238, 6.396, 11.769], [3.549, 8.567, 6.087], [7.71, 10.076, 8.024], [5.078, 0.877, 11.698], [1.887, 4.53, 10.59], [2.926, 2.761, 8.502], [8.186, 3.61, 5.338], [1.425, 3.113, 6.248], [4.046, 3.33, 13.802], [10.26, 8.978, 11.147], [1.568, 2.059, 13.608], [2.459, 7.778, 14.722], [9.428, 1.685, 11.621], [6.493, 0.85, 12.499], [2.674, 2.598, 14.593], [9.304, 6.249, 5.594], [7.235, 2.443, 6.012], [7.643, 9.903, 6.413], [7.726, 0.898, 5.721], [8.9, 2.947, 9.498], [2.882, 4.683, 11.913], [0.268, 4.088, 5.677], [0.856, 7.983, 5.779], [8.323, 4.921, 23.61], [9.775, 8.627, 20.143], [1.779, 3.168, 23.234], [8.513, 0.931, 14.105], [8.321, 1.421, 23.606], [0.308, 10.169, 21.849], [9.694, 8.418, 22.135], [9.485, 1.357, 20.012], [8.616, 3.038, 17.436], [0.306, 3.17, 21.847], [1.064, 9.602, 19.752], [5.541, 0.3, 10.246], [9.434, 5.072, 20.005], [3.031, 10.176, 21.651], [2.144, 9.049, 15.706], [1.78, 10.169, 23.236], [1.78, 6.667, 23.23], [7.031, 6.668, 23.238], [6.112, 7.702, 15.754], [8.996, 3.238, 19.369], [4.446, 8.421, 22.132], [8.508, 10.078, 19.323], [3.074, 8.421, 23.602], [5.202, 3.63, 18.636], [9.837, 7.69, 14.063], [7.954, 6.167, 17.466], [7.027, 3.168, 23.235], [10.387, 9.974, 18.192], [8.604, 4.894, 16.07], [8.319, 1.507, 16.099], [0.631, 1.42, 23.662], [1.086, 6.952, 14.466], [3.074, 4.918, 23.6], [9.694, 1.419, 22.135], [4.975, 10.325, 19.449], [5.883, 8.422, 23.662], [5.556, 3.168, 21.844], [7.981, 10.284, 17.192], [4.605, 10.109, 17.536], [2.23, 5.716, 18.028], [0.362, 9.789, 16.221], [3.032, 6.67, 21.646], [9.487, 8.226, 16.165], [5.558, 6.67, 21.848], [4.441, 1.418, 22.134], [0.633, 4.922, 23.66], [7.508, 8.249, 18.933], [8.282, 10.169, 21.651], [7.029, 10.169, 23.234], [9.692, 4.919, 22.135], [8.324, 8.419, 23.608], [2.292, 2.597, 19.694], [0.633, 8.416, 23.661], [3.5, 6.793, 19.214], [7.658, 8.177, 16.95], [4.402, 1.739, 19.956], [3.197, 3.217, 18.117], [4.349, 4.952, 19.931], [3.556, 6.837, 15.444], [8.28, 6.669, 21.652], [0.308, 6.668, 21.84], [5.882, 4.919, 23.659], [10.243, 1.181, 15.984], [0.638, 3.361, 18.783], [4.445, 4.919, 22.13], [5.88, 1.418, 23.661], [3.027, 3.164, 21.647], [3.073, 1.42, 23.61], [7.041, 4.217, 19.296], [8.278, 3.172, 21.65], [4.579, 8.45, 20.07], [5.56, 10.17, 21.842], [10.393, 9.596, 14.258], [6.755, 0.501, 19.442], [10.468, 4.823, 16.408], [6.531, 7.032, 13.77], [2.013, 0.762, 19.33], [2.091, 8.173, 19.126], [0.021, 0.861, 13.166], [4.917, 0.735, 16.22], [1.53, 4.305, 17.269], [8.381, 6.288, 14.563], [5.592, 5.596, 14.763], [5.405, 8.133, 12.386], [7.829, 6.189, 19.569], [5.185, 4.832, 16.95], [5.674, 2.231, 16.962], [9.756, 7.737, 12.092], [7.521, 3.361, 15.183], [5.563, 3.696, 15.303], [7.584, 8.974, 13.456], [8.448, 0.609, 9.45], [7.205, 8.285, 11.163]]}, "structure_after_r2SCAN": {"cell_angstrom": [10.5, 10.5, 29.0], "elements": "O O O Si O O Si Si O O O O O O Si O O Si Si O O O Si O O Si Si Si Si O O O Si Si O O O O O O O O O Si O Si O O O O O O Si Si Si O Si O Si O Si O O Si O Si Si O O O O O O O Hf O O O Hf O O O Hf O O O O Hf Hf Hf O Hf Hf Hf O Hf Hf O Hf O Hf Hf O O O Hf Hf O O O O O Hf O O O Hf O O O Hf Hf O Hf O Hf Hf O O O O O O O O O Hf O O O O O O O O O O Sc O O Sc Ti Ti O O O Sc O O O O Sc O Sc Sc", "tags": "001010111011001110000110000011110101011110001100110011000111111100001100212122211211121222112121112111212212211112122212222121111112221122221212111111111111111111111", "positions_angstrom": [[1.993, 1.491, 8.932], [4.124, 2.274, 7.535], [2.413, 3.974, 15.678], [9.264, 4.665, 6.011], [6.142, 8.383, 9.603], [5.684, 2.677, 5.504], [4.008, 8.948, 12.153], [4.247, 3.839, 12.2], [3.775, 8.978, 10.507], [8.797, 4.752, 7.565], [8.79, 9.567, 10.672], [1.264, 5.814, 9.808], [2.145, 7.383, 7.995], [10.11, 0.345, 8.687], [7.092, 4.974, 11.241], [4.478, 2.405, 11.484], [3.085, 3.738, 9.762], [0.971, 0.713, 7.924], [4.201, 2.12, 5.929], [4.209, 0.537, 5.567], [8.827, 8.846, 6.02], [3.497, 1.598, 15.435], [4.99, 9.488, 9.481], [0.707, 1.694, 6.642], [6.186, 9.282, 6.0], [2.077, 8.446, 6.762], [9.853, 7.606, 6.33], [4.667, 9.713, 6.388], [5.018, 6.683, 16.265], [2.989, 8.331, 13.23], [8.435, 4.184, 11.707], [6.961, 4.69, 9.599], [0.854, 7.152, 8.96], [9.529, 3.178, 11.022], [7.365, 2.613, 7.634], [5.686, 4.564, 11.974], [4.688, 10.034, 7.976], [4.126, 10.542, 12.515], [6.351, 0.516, 15.078], [0.674, 8.335, 10.005], [4.822, 7.327, 17.793], [10.065, 7.369, 7.956], [2.804, 2.816, 5.356], [7.881, 3.848, 8.552], [0.682, 10.204, 11.786], [7.288, 0.215, 13.744], [1.689, 9.894, 7.367], [1.978, 3.761, 7.633], [0.56, 3.724, 10.992], [7.31, 6.478, 11.763], [3.549, 8.567, 6.087], [7.71, 10.076, 8.024], [5.15, 0.967, 11.694], [1.905, 4.547, 10.585], [2.926, 2.761, 8.502], [8.186, 3.61, 5.338], [1.425, 3.113, 6.248], [4.106, 3.456, 13.807], [10.305, 9.05, 11.15], [1.614, 2.255, 13.641], [2.515, 7.968, 14.773], [9.442, 1.727, 11.618], [6.571, 0.945, 12.478], [2.717, 2.806, 14.625], [9.304, 6.249, 5.594], [7.235, 2.443, 6.012], [7.643, 9.903, 6.413], [7.726, 0.898, 5.721], [8.898, 2.957, 9.498], [2.913, 4.742, 11.89], [0.268, 4.088, 5.677], [0.856, 7.983, 5.779], [8.389, 5.244, 23.649], [9.844, 8.965, 20.183], [1.845, 3.492, 23.273], [8.58, 1.1, 14.117], [8.387, 1.745, 23.645], [0.373, 10.493, 21.888], [9.76, 8.742, 22.174], [9.533, 1.656, 20.039], [8.679, 3.262, 17.471], [0.371, 3.494, 21.886], [1.119, 9.948, 19.778], [5.579, 0.361, 10.24], [9.514, 5.371, 20.049], [3.096, 10.499, 21.69], [2.217, 9.266, 15.727], [1.846, 10.492, 23.275], [1.846, 6.991, 23.269], [7.096, 6.992, 23.277], [6.195, 7.869, 15.794], [9.098, 3.534, 19.386], [4.512, 8.744, 22.172], [8.565, 10.362, 19.325], [3.14, 8.744, 23.641], [5.28, 3.899, 18.688], [9.898, 7.868, 14.117], [8.062, 6.414, 17.512], [7.092, 3.492, 23.274], [10.474, 10.286, 18.206], [8.662, 5.095, 16.138], [8.407, 1.735, 16.093], [0.697, 1.743, 23.701], [1.14, 7.139, 14.543], [3.14, 5.242, 23.64], [9.759, 1.742, 22.174], [4.965, 10.635, 19.491], [5.948, 8.746, 23.702], [5.622, 3.491, 21.884], [8.047, 10.535, 17.2], [4.602, 10.375, 17.589], [2.27, 6.029, 18.067], [0.436, 10.019, 16.229], [3.098, 6.994, 21.686], [9.559, 8.467, 16.2], [5.624, 6.994, 21.887], [4.507, 1.742, 22.174], [0.699, 5.245, 23.699], [7.622, 8.505, 18.952], [8.347, 10.493, 21.69], [7.095, 10.493, 23.274], [9.758, 5.243, 22.174], [8.39, 8.742, 23.647], [2.365, 2.944, 19.729], [0.699, 8.74, 23.7], [3.553, 7.104, 19.25], [7.739, 8.403, 16.977], [4.492, 2.1, 19.982], [3.259, 3.553, 18.148], [4.412, 5.254, 19.956], [3.61, 7.049, 15.516], [8.346, 6.993, 21.691], [0.374, 6.992, 21.88], [5.947, 5.242, 23.698], [10.323, 1.415, 15.981], [0.712, 3.674, 18.802], [4.511, 5.242, 22.17], [5.946, 1.742, 23.7], [3.093, 3.488, 21.686], [3.138, 1.744, 23.649], [7.121, 4.506, 19.32], [8.344, 3.496, 21.69], [4.653, 8.751, 20.108], [5.626, 10.494, 21.881], [10.478, 9.776, 14.275], [6.772, 0.706, 19.439], [10.533, 5.044, 16.426], [6.608, 7.18, 13.807], [2.116, 1.1, 19.391], [2.165, 8.521, 19.192], [0.106, 0.988, 13.135], [4.959, 0.966, 16.255], [1.622, 4.599, 17.281], [8.439, 6.471, 14.622], [5.59, 5.798, 14.753], [5.467, 8.264, 12.412], [7.909, 6.473, 19.608], [5.31, 5.093, 16.985], [5.675, 2.485, 16.988], [9.821, 7.851, 12.156], [7.566, 3.582, 15.219], [5.607, 3.92, 15.326], [7.645, 9.132, 13.531], [8.447, 0.637, 9.432], [7.235, 8.376, 11.177]]}, "run_times": ["melt and quench of 2 cells with the learned potential PET-MAD, 64 runs (165 atoms): 2,443 to 5,454 s each on 4 vCPUs (AMD EPYC, Intel Xeon).", "r²SCAN relaxation, 128 runs (165 atoms): 82 to 1,142 s each on 16 vCPUs (AMD EPYC, Intel Xeon).", "HSE06 single point, 4 runs (165 atoms): 401 to 666 s each on 16 vCPUs (AMD EPYC)."]}